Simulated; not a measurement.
{"formula": "PtZn8", "space_group": "I4/mmm", "property": "relaxed structure and formation energy", "method": {"name": "r²SCAN", "program": "dft", "known_error": "On alloys and other crystals with few anions or none in our tests, it missed measured formation enthalpies by 0.05 eV per atom and volumes by 1.5% on average. Its competing phases and elements may have used any of our builds. Put on one zero, their energies agreed within 0.13 meV per atom in nine of ten, but about one magnetic run in fifty ended in another state."}, "notes": ["A learned potential took the relaxation's first steps, and DFT finished it. No distortion of lower symmetry was looked for, except any that an order of spins or orbitals brings, so the crystal may be unstable against one.", "The values with spin–orbit coupling rest on a further run, with no atom moved. All the others leave it out.", "The hull is built from a list of measured and predicted phases of these elements, in the same method. Most of those were relaxed by a learned potential and then loosely by DFT, which in a few left the potential's cell as it was.", "In our tests the cohesive energies of 22 transition metals missed by 0.4 eV per atom on average, and a compound carries its elements' errors in proportion.", "The states at the Fermi level are averaged over about 0.1 eV.", "A label such as Zn1 counts that element's sites, in the structure's order.", "The formation energy is relative to fcc Pt and hcp Zn.", "Our list of phases has no other structure of this formula, so none was compared."], "values": {"formation_energy_eV_per_atom": -0.159, "energy_above_hull_meV_per_atom": 62, "cohesive_energy_eV_per_atom": 2.1, "band_gap_eV": 0.0, "states_at_fermi_level_per_eV_per_atom": 0.22, "unenhanced_sommerfeld_coefficient_mJ_per_K2_per_mol_of_atoms": 0.53, "density_g_per_cm3": 9.47, "volume_Å3_per_atom": 13.99, "magnetic_order": "none", "formation_energy_with_spin_orbit_eV_per_atom": -0.153, "band_gap_with_spin_orbit_eV": 0.0, "states_at_fermi_level_with_spin_orbit_per_eV_per_atom": 0.23, "dimensions_of_bonding": 3, "is_polar": false, "nearest_neighbours_Å": {"Zn–Zn": 2.69, "Pt–Zn": 2.7}, "neighbours": {"Pt": "12 Zn (8 at 2.70 and 4 at 2.73 Å) [cuboctahedron]", "Zn1": "10 Zn at 2.69 to 2.73 Å and 2 Pt at 2.70 Å [cuboctahedron]", "Zn2": "11 Zn at 2.69 to 2.72 Å and 1 Pt at 2.73 Å [cuboctahedron]"}, "shortest_distances_of_other_pairs_Å": {"Pt–Pt": 3.78}, "lowest_mixture_of_other_formulas": [{"formula": "Pt2Zn11", "space_group": "I-43m", "share_of_atoms": 0.722, "formation_energy_eV_per_atom": -0.306, "structure_is_by_analogy": true}, {"formula": "Zn", "share_of_atoms": 0.278}], "energy_above_that_mixture_meV_per_atom": 62}, "structure": {"cell": {"a": 8.165, "c": 3.776}, "sites": [["Pt", "2a", 0, 0, 0], ["Zn", "8h", 0.3331, 0.3331, 0], ["Zn", "8i", 0.3338, 0, 0]], "relaxed_in": "r²SCAN", "before_relaxation": {"source": "a calculated one from the Alexandria database", "space_group": "I4/mmm", "cell": {"a": 8.237, "c": 3.889}, "sites": [["Pt", "2a", 0, 0, 0], ["Zn", "8h", 0.3342, 0.3342, 0], ["Zn", "8i", 0.334, 0, 0]]}}, "notes_on_the_results": {"notes": ["The relaxed crystal is itself among the listed phases, one from Alexandria.", "No lower state came from starting with parallel spins."]}, "run_times": {"relaxation_and_ground_state": ["The learned potential PET-MAD, first guess at the structure, which DFT may not use (9 atoms): 16 s on 4 vCPUs (AMD EPYC).", "r²SCAN single point, 5 runs (9 atoms): from 8 s (81 k-points, spin-polarised) to 14 s (320 k-points, spin-polarised, light settings) on 4 vCPUs (AMD EPYC), summing to 58 s.", "r²SCAN relaxation (9 atoms, 320 k-points, 5 steps): 20 s on 4 vCPUs (AMD EPYC).", "r²SCAN single point with band energies (9 atoms, 375 k-points, bands at 159 k-points): 25 s on 4 vCPUs (AMD EPYC).", "r²SCAN single point with density of states (9 atoms, 192 k-points, 1,536-point k-mesh for the density of states): 13 s on 4 vCPUs (AMD EPYC).", "r²SCAN+SOC single point with density of states (9 atoms, 192 k-points, 1,536-point k-mesh for the density of states): 16 s on 16 vCPUs (AMD EPYC).", "Together these used 13 vCPU-minutes."]}}